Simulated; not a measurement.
{"material": "amorphous Ta₀.₇Si₀.₃O₂.₃₅ on 4H-SiC", "family": "amorphous insulators on GaN and silicon carbide", "design": {"channel": "4H-SiC", "host": "Ta", "guest": "Si", "share": 0.3, "nitrogen": 0}, "what": "one periodic stack of amorphous Ta₀.₇Si₀.₃O₂.₃₅ and 4H-SiC(0001), with two interfaces", "formula": "Ta20C120H24O80Si129", "method": "Quenched from the melt with the learned potential PET-MAD, and partly relaxed in r²SCAN with the channel's inner planes held. The barriers use this stack's line-up, HSE06 edges for the channel, and dielectric-dependent PBE0 edges for the vibrating glass. The channel is two mirrored halves, whose backs are capped with hydrogen and face each other across a gap.", "check_against_measurements": {"summary": "Barriers for holes were compared with 18 photoemission values from three groups, mostly of simple oxides on GaN. A change of insulator within one group's values was 0.63 eV off, against 1.03 eV for predicting no change, but among the metal oxides alone it was hardly better than predicting no change. Barriers for electrons failed the same check (1.6 eV off, no better than no change), and oxynitrides, the interface's own dipole and the other properties are unchecked.", "properties": {"barrier for holes": {"bar": "missed, with an error in a change of 0.63 eV, where 0.5 was allowed and predicting no change gives 1.03", "least_change_taken_as_resolved": "0.65 eV"}}, "failed": {"barrier for electrons": "an error in a change of 1.63 eV, against a bar of 0.50 and 1.60 for predicting no change"}}, "known_limit": "Against 12 measured cases on GaN and SiC, ten of this method's conduction edges were within about 0.8 eV, as often high as low. MgO's was about 3 eV too low, and that of an oxide of Al and Ti 1.5 eV too high. So a change in the barrier for electrons between insulators was no better than predicting none.", "caveats": ["By our own rule, a cell is partly crystallised if its cations' strongest Bragg peak is over half a perfect crystal's. Glassy ones have 0.15 to 0.4 of it, and some lie between.", "The hybrid's gaps of these glasses can miss those of real films by about 2 eV either way. Silica's is 9.9 eV against a measured 8.9 (Afanas'ev and Stesmans, 2000), and MgO's barriers on GaN are 2.3 eV for holes and 0.1 for electrons, against a measured 1.2 and 2.8 (Supardan and colleagues, 2019)."], "quench_ps": 13.8, "partly_crystallised": false, "strongest_bragg_peak_of_the_cations": 0.266, "barriers_ev": {"electrons": 0.215, "holes": 2.829}, "r2scan_gap_at_one_k_point_ev": 2.462, "largest_force_left_ev_angstrom": 0.093, "structure_from_learned_potential": {"lattice_angstrom": [[9.228, 5.328, 0.0], [-9.228, 5.328, 0.0], [0.0, 0.0, 45.777]], "sites_fractional": [["Si", 0.0045, 0.508, 0.5979], ["Si", 0.1691, 0.8347, 0.5969], ["Si", 0.0052, 0.0006, 0.5999], ["Si", 0.1682, 0.3345, 0.5987], ["Si", 0.3371, 0.6699, 0.5978], ["Si", 0.3339, 0.1662, 0.599], ["Si", 0.5044, 0.505, 0.6004], ["Si", 0.6662, 0.8324, 0.5984], ["Si", 0.5011, 1.0, 0.5971], ["Si", 0.6667, 0.3353, 0.5983], ["Si", 0.8328, 0.668, 0.5988], ["Si", 0.8297, 0.1731, 0.6012], ["C", 0.1705, 0.6699, 0.5839], ["C", 0.3357, 0.0021, 0.5841], ["C", 0.1679, 0.1679, 0.585], ["C", 0.3348, 0.5006, 0.5855], ["C", 0.5033, 0.8353, 0.5836], ["C", 0.4995, 0.3348, 0.586], ["C", 0.6684, 0.669, 0.5843], ["C", 0.8363, 0.0049, 0.5881], ["C", 0.6667, 0.1686, 0.5846], ["C", 0.8344, 0.502, 0.5849], ["C", 0.0002, 0.8337, 0.5846], ["C", 0.9999, 0.3356, 0.5863], ["Si", 0.1673, 0.6672, 0.5432], ["Si", 0.3339, 0.0006, 0.5433], ["Si", 0.1669, 0.1668, 0.5439], ["Si", 0.3338, 0.4999, 0.5441], ["Si", 0.5006, 0.8334, 0.5431], ["Si", 0.4995, 0.3335, 0.5442], ["Si", 0.6667, 0.667, 0.5436], ["Si", 0.8341, 0.0012, 0.5448], ["Si", 0.6669, 0.167, 0.5436], ["Si", 0.8334, 0.5005, 0.5437], ["Si", 0.9995, 0.8334, 0.5436], ["Si", 0.9995, 0.3333, 0.5442], ["C", 0.1667, 0.5, 0.53], ["C", 0.3333, 0.8333, 0.53], ["C", 0.1667, 1.0, 0.53], ["C", 0.3333, 0.3333, 0.53], ["C", 0.5, 0.6667, 0.53], ["C", 0.5, 0.1667, 0.53], ["C", 0.6667, 0.5, 0.53], ["C", 0.8333, 0.8333, 0.53], ["C", 0.6667, 1.0, 0.53], ["C", 0.8333, 0.3333, 0.53], ["C", 0.0, 0.6667, 0.53], ["C", 0.0, 0.1667, 0.53], ["Si", 0.1667, 0.5, 0.4886], ["Si", 0.3333, 0.8333, 0.4886], ["Si", 0.1667, 1.0, 0.4886], ["Si", 0.3333, 0.3333, 0.4886], ["Si", 0.5, 0.6667, 0.4886], ["Si", 0.5, 0.1667, 0.4886], ["Si", 0.6667, 0.5, 0.4886], ["Si", 0.8333, 0.8333, 0.4886], ["Si", 0.6667, 1.0, 0.4886], ["Si", 0.8333, 0.3333, 0.4886], ["Si", 0.0, 0.6667, 0.4886], ["Si", 0.0, 0.1667, 0.4886], ["C", 0.1667, 0.6667, 0.4749], ["C", 0.3333, 0.0, 0.4749], ["C", 0.1667, 0.1667, 0.4749], ["C", 0.3333, 0.5, 0.4749], ["C", 0.5, 0.8333, 0.4749], ["C", 0.5, 0.3333, 0.4749], ["C", 0.6667, 0.6667, 0.4749], ["C", 0.8333, 0.0, 0.4749], ["C", 0.6667, 0.1667, 0.4749], ["C", 0.8333, 0.5, 0.4749], ["C", 0.0, 0.8333, 0.4749], ["C", 0.0, 0.3333, 0.4749], ["Si", 0.1667, 0.6667, 0.4336], ["Si", 0.3333, 0.0, 0.4336], ["Si", 0.1667, 0.1667, 0.4336], ["Si", 0.3333, 0.5, 0.4336], ["Si", 0.5, 0.8333, 0.4336], ["Si", 0.5, 0.3333, 0.4336], ["Si", 0.6667, 0.6667, 0.4336], ["Si", 0.8333, 0.0, 0.4336], ["Si", 0.6667, 0.1667, 0.4336], ["Si", 0.8333, 0.5, 0.4336], ["Si", 0.0, 0.8333, 0.4336], ["Si", 0.0, 0.3333, 0.4336], ["C", 1.0, 0.5, 0.42], ["C", 0.1667, 0.8333, 0.42], ["C", 0.0, 0.0, 0.42], ["C", 0.1667, 0.3333, 0.42], ["C", 0.3333, 0.6667, 0.42], ["C", 0.3333, 0.1667, 0.42], ["C", 0.5, 0.5, 0.42], ["C", 0.6667, 0.8333, 0.42], ["C", 0.5, 1.0, 0.42], ["C", 0.6667, 0.3333, 0.42], ["C", 0.8333, 0.6667, 0.42], ["C", 0.8333, 0.1667, 0.42], ["Si", 1.0, 0.5, 0.3786], ["Si", 0.1667, 0.8333, 0.3786], ["Si", 0.0, 0.0, 0.3786], ["Si", 0.1667, 0.3333, 0.3786], ["Si", 0.3333, 0.6667, 0.3786], ["Si", 0.3333, 0.1667, 0.3786], ["Si", 0.5, 0.5, 0.3786], ["Si", 0.6667, 0.8333, 0.3786], ["Si", 0.5, 1.0, 0.3786], ["Si", 0.6667, 0.3333, 0.3786], ["Si", 0.8333, 0.6667, 0.3786], ["Si", 0.8333, 0.1667, 0.3786], ["C", 0.1667, 0.6667, 0.3649], ["C", 0.3333, 0.0, 0.3649], ["C", 0.1667, 0.1667, 0.3649], ["C", 0.3333, 0.5, 0.3649], ["C", 0.5, 0.8333, 0.3649], ["C", 0.5, 0.3333, 0.3649], ["C", 0.6667, 0.6667, 0.3649], ["C", 0.8333, 0.0, 0.3649], ["C", 0.6667, 0.1667, 0.3649], ["C", 0.8333, 0.5, 0.3649], ["C", 0.0, 0.8333, 0.3649], ["C", 0.0, 0.3333, 0.3649], ["H", 0.1667, 0.6667, 0.3415], ["H", 0.3333, 0.0, 0.3415], ["H", 0.1667, 0.1667, 0.3415], ["H", 0.3333, 0.5, 0.3415], ["H", 0.5, 0.8333, 0.3415], ["H", 0.5, 0.3333, 0.3415], ["H", 0.6667, 0.6667, 0.3415], ["H", 0.8333, 0.0, 0.3415], ["H", 0.6667, 0.1667, 0.3415], ["H", 0.8333, 0.5, 0.3415], ["H", 0.0, 0.8333, 0.3415], ["H", 0.0, 0.3333, 0.3415], ["Si", 0.0021, 0.5069, 1.0], ["Si", 0.1688, 0.8368, 0.0002], ["Si", 0.9996, 0.0019, 1.0], ["Si", 0.1683, 0.3418, 1.0], ["Si", 0.332, 0.6699, 0.0002], ["Si", 0.332, 0.1666, 0.999], ["Si", 0.4973, 0.5052, 0.0002], ["Si", 0.6699, 0.836, 0.9996], ["Si", 0.5007, 0.0054, 0.9993], ["Si", 0.6685, 0.3351, 0.9994], ["Si", 0.8334, 0.6701, 0.0006], ["Si", 0.8315, 0.1682, 0.001], ["C", 0.1678, 0.6709, 0.0144], ["C", 0.3341, 0.0025, 0.0139], ["C", 0.1664, 0.1702, 0.0124], ["C", 0.3333, 0.5052, 0.015], ["C", 0.5022, 0.8373, 0.0121], ["C", 0.4997, 0.3359, 0.0121], ["C", 0.6666, 0.669, 0.0141], ["C", 0.8341, 0.0023, 0.0141], ["C", 0.6655, 0.1687, 0.0144], ["C", 0.8332, 0.503, 0.0132], ["C", 0.0018, 0.8363, 0.0139], ["C", 0.9989, 0.3371, 0.0133], ["Si", 0.1669, 0.6673, 0.0552], ["Si", 0.3336, 0.0004, 0.0549], ["Si", 0.1666, 0.1672, 0.0544], ["Si", 0.3333, 0.501, 0.0553], ["Si", 0.5006, 0.8341, 0.0544], ["Si", 0.4998, 0.3335, 0.0543], ["Si", 0.6665, 0.667, 0.0551], ["Si", 0.8334, 0.0002, 0.0551], ["Si", 0.6661, 0.1668, 0.0551], ["Si", 0.8332, 0.5004, 0.0548], ["Si", 0.0005, 0.8338, 0.055], ["Si", 0.9999, 0.3342, 0.0547], ["C", 0.1667, 0.5, 0.0686], ["C", 0.3333, 0.8333, 0.0686], ["C", 0.1667, 1.0, 0.0686], ["C", 0.3333, 0.3333, 0.0686], ["C", 0.5, 0.6667, 0.0686], ["C", 0.5, 0.1667, 0.0686], ["C", 0.6667, 0.5, 0.0686], ["C", 0.8333, 0.8333, 0.0686], ["C", 0.6667, 1.0, 0.0686], ["C", 0.8333, 0.3333, 0.0686], ["C", 0.0, 0.6667, 0.0686], ["C", 0.0, 0.1667, 0.0686], ["Si", 0.1667, 0.5, 0.11], ["Si", 0.3333, 0.8333, 0.11], ["Si", 0.1667, 1.0, 0.11], ["Si", 0.3333, 0.3333, 0.11], ["Si", 0.5, 0.6667, 0.11], ["Si", 0.5, 0.1667, 0.11], ["Si", 0.6667, 0.5, 0.11], ["Si", 0.8333, 0.8333, 0.11], ["Si", 0.6667, 1.0, 0.11], ["Si", 0.8333, 0.3333, 0.11], ["Si", 0.0, 0.6667, 0.11], ["Si", 0.0, 0.1667, 0.11], ["C", 0.1667, 0.6667, 0.1238], ["C", 0.3333, 0.0, 0.1238], ["C", 0.1667, 0.1667, 0.1238], ["C", 0.3333, 0.5, 0.1238], ["C", 0.5, 0.8333, 0.1238], ["C", 0.5, 0.3333, 0.1238], ["C", 0.6667, 0.6667, 0.1238], ["C", 0.8333, 0.0, 0.1238], ["C", 0.6667, 0.1667, 0.1238], ["C", 0.8333, 0.5, 0.1238], ["C", 0.0, 0.8333, 0.1238], ["C", 0.0, 0.3333, 0.1238], ["Si", 0.1667, 0.6667, 0.165], ["Si", 0.3333, 0.0, 0.165], ["Si", 0.1667, 0.1667, 0.165], ["Si", 0.3333, 0.5, 0.165], ["Si", 0.5, 0.8333, 0.165], ["Si", 0.5, 0.3333, 0.165], ["Si", 0.6667, 0.6667, 0.165], ["Si", 0.8333, 0.0, 0.165], ["Si", 0.6667, 0.1667, 0.165], ["Si", 0.8333, 0.5, 0.165], ["Si", 0.0, 0.8333, 0.165], ["Si", 0.0, 0.3333, 0.165], ["C", 1.0, 0.5, 0.1786], ["C", 0.1667, 0.8333, 0.1786], ["C", 0.0, 0.0, 0.1786], ["C", 0.1667, 0.3333, 0.1786], ["C", 0.3333, 0.6667, 0.1786], ["C", 0.3333, 0.1667, 0.1786], ["C", 0.5, 0.5, 0.1786], ["C", 0.6667, 0.8333, 0.1786], ["C", 0.5, 1.0, 0.1786], ["C", 0.6667, 0.3333, 0.1786], ["C", 0.8333, 0.6667, 0.1786], ["C", 0.8333, 0.1667, 0.1786], ["Si", 1.0, 0.5, 0.22], ["Si", 0.1667, 0.8333, 0.22], ["Si", 0.0, 0.0, 0.22], ["Si", 0.1667, 0.3333, 0.22], ["Si", 0.3333, 0.6667, 0.22], ["Si", 0.3333, 0.1667, 0.22], ["Si", 0.5, 0.5, 0.22], ["Si", 0.6667, 0.8333, 0.22], ["Si", 0.5, 1.0, 0.22], ["Si", 0.6667, 0.3333, 0.22], ["Si", 0.8333, 0.6667, 0.22], ["Si", 0.8333, 0.1667, 0.22], ["C", 0.1667, 0.6667, 0.2338], ["C", 0.3333, 0.0, 0.2338], ["C", 0.1667, 0.1667, 0.2338], ["C", 0.3333, 0.5, 0.2338], ["C", 0.5, 0.8333, 0.2338], ["C", 0.5, 0.3333, 0.2338], ["C", 0.6667, 0.6667, 0.2338], ["C", 0.8333, 0.0, 0.2338], ["C", 0.6667, 0.1667, 0.2338], ["C", 0.8333, 0.5, 0.2338], ["C", 0.0, 0.8333, 0.2338], ["C", 0.0, 0.3333, 0.2338], ["H", 0.1667, 0.6667, 0.2572], ["H", 0.3333, 0.0, 0.2572], ["H", 0.1667, 0.1667, 0.2572], ["H", 0.3333, 0.5, 0.2572], ["H", 0.5, 0.8333, 0.2572], ["H", 0.5, 0.3333, 0.2572], ["H", 0.6667, 0.6667, 0.2572], ["H", 0.8333, 0.0, 0.2572], ["H", 0.6667, 0.1667, 0.2572], ["H", 0.8333, 0.5, 0.2572], ["H", 0.0, 0.8333, 0.2572], ["H", 0.0, 0.3333, 0.2572], ["O", 0.0515, 0.6705, 0.6867], ["Ta", 0.631, 0.8545, 0.8381], ["O", 0.7174, 0.0507, 0.9111], ["O", 0.6812, 0.3254, 0.9639], ["O", 0.7751, 0.0009, 0.8581], ["O", 0.6528, 0.822, 0.6347], ["Ta", 0.6044, 0.0852, 0.7188], ["O", 0.0377, 0.2834, 0.8144], ["O", 0.8535, 0.8248, 0.9161], ["O", 0.8536, 0.3189, 0.9116], ["Si", 0.3611, 0.8896, 0.8093], ["O", 0.0199, 0.535, 0.6329], ["O", 0.67, 0.3327, 0.6339], ["Ta", 0.5455, 0.2577, 0.7832], ["O", 0.8423, 0.2783, 0.8529], ["O", 0.1822, 0.3701, 0.9653], ["O", 0.1286, 0.3656, 0.7415], ["O", 0.8646, 0.3966, 0.6765], ["O", 0.8841, 0.0395, 0.7598], ["Ta", 0.5029, 0.843, 0.658], ["O", 0.1647, 0.3265, 0.6345], ["O", 0.5831, 0.2147, 0.7459], ["O", 0.0182, 0.4792, 0.7818], ["Ta", 0.2054, 0.5549, 0.7698], ["Ta", 0.2076, 0.8336, 0.708], ["O", 0.8112, 0.1918, 0.6369], ["O", 0.619, 0.1867, 0.6827], ["Ta", 0.2452, 0.2315, 0.8857], ["O", 0.9787, 0.66, 0.9109], ["O", 0.1818, 0.8398, 0.9639], ["O", 0.3041, 0.404, 0.6882], ["O", 0.432, 0.395, 0.8721], ["O", 0.0337, 0.9969, 0.6354], ["Ta", 0.6372, 0.5955, 0.7357], ["O", 0.0276, 0.2039, 0.6848], ["O", 0.3934, 0.9691, 0.7203], ["O", 0.6089, 0.965, 0.7524], ["O", 0.321, 0.6671, 0.9641], ["Si", 0.8682, 0.7054, 0.8963], ["O", 0.114, 0.0797, 0.7862], ["O", 0.2507, 0.0762, 0.9025], ["O", 0.5253, 0.5212, 0.6349], ["O", 0.325, 0.1432, 0.9635], ["Ta", 0.0181, 0.7442, 0.8304], ["Si", 0.1571, 0.3415, 0.6689], ["O", 0.2844, 0.4615, 0.7911], ["Ta", 0.7014, 0.1936, 0.9373], ["O", 0.82, 0.19, 0.7237], ["Ta", 0.3342, 0.5132, 0.9391], ["Ta", 0.3398, 0.5902, 0.7024], ["O", 0.5108, 0.6754, 0.6796], ["O", 0.2075, 0.1947, 0.8437], ["O", 0.8047, 0.7644, 0.7476], ["O", 0.6945, 0.8361, 0.9637], ["Ta", 0.2029, 0.2562, 0.8061], ["O", 0.4814, 0.5187, 0.9651], ["Ta", 0.6909, 0.6657, 0.6638], ["Si", 0.5481, 0.5584, 0.8824], ["O", 0.0148, 0.5354, 0.9647], ["Ta", 0.9937, 0.1889, 0.726], ["O", 0.8093, 0.8243, 0.6826], ["Si", 0.1749, 0.9893, 0.6478], ["Si", 0.7358, 0.0139, 0.7755], ["O", 0.2343, 0.6472, 0.7315], ["Ta", 0.1316, 0.6666, 0.9342], ["O", 0.0717, 0.0579, 0.7282], ["O", 0.3018, 0.745, 0.7888], ["O", 0.9369, 0.7791, 0.8641], ["O", 0.5072, 0.989, 0.633], ["O", 0.1913, 0.9651, 0.6821], ["O", 0.695, 0.88, 0.7994], ["O", 0.3501, 0.6865, 0.6327], ["O", 0.524, 0.1496, 0.9162], ["O", 0.3138, 0.1382, 0.6347], ["O", 0.1733, 0.8499, 0.6324], ["Ta", 0.8628, 0.18, 0.8856], ["O", 0.394, 0.2862, 0.7958], ["O", 0.711, 0.3521, 0.8058], ["O", 0.9682, 0.5542, 0.8308], ["O", 0.2848, 0.843, 0.9163], ["O", 0.2205, 0.8628, 0.8289], ["O", 0.8151, 0.1621, 0.9656], ["O", 0.1051, 0.8375, 0.742], ["O", 0.484, 0.609, 0.9088], ["Ta", 0.9978, 0.9203, 0.7588], ["O", 0.1921, 0.5489, 0.9168], ["O", 0.6107, 0.458, 0.7617], ["O", 0.9594, 0.7949, 0.7971], ["O", 0.1399, 0.4857, 0.6775], ["O", 0.0459, 0.1978, 0.8882], ["O", 0.4592, 0.5999, 0.7356], ["O", 0.6115, 0.9512, 0.6898], ["O", 0.3318, 0.7606, 0.6845], ["O", 0.6593, 0.539, 0.6986], ["O", 0.5024, 0.0209, 0.9631], ["Si", 0.0169, 0.5318, 0.6679], ["O", 0.8243, 0.6692, 0.6344], ["O", 0.7053, 0.5737, 0.8898], ["Ta", 0.3475, 0.0254, 0.934], ["Ta", 0.8912, 0.3411, 0.8137], ["O", 0.9792, 0.9791, 0.9641], ["O", 0.5817, 0.6752, 0.8546], ["O", 0.8346, 0.6904, 0.9649], ["O", 0.2839, 0.338, 0.9194], ["Si", 0.8375, 0.8343, 0.951], ["Si", 0.7367, 0.2683, 0.6575], ["O", 0.4423, 0.051, 0.7957], ["O", 0.7715, 0.1577, 0.7936], ["O", 0.4724, 0.881, 0.8337]]}, "structure_after_r2scan": {"lattice_angstrom": [[9.228, 5.328, 0.0], [-9.228, 5.328, 0.0], [0.0, 0.0, 45.777]], "sites_fractional": [["Si", 0.0018, 0.5031, 0.5979], ["Si", 0.1665, 0.8307, 0.5968], ["Si", 0.0029, 0.9969, 0.5998], ["Si", 0.1657, 0.33, 0.5987], ["Si", 0.3332, 0.6648, 0.5973], ["Si", 0.3316, 0.1621, 0.599], ["Si", 0.5016, 0.5, 0.5998], ["Si", 0.6641, 0.8284, 0.5982], ["Si", 0.4985, 0.9957, 0.5972], ["Si", 0.6645, 0.3308, 0.5985], ["Si", 0.831, 0.6643, 0.5987], ["Si", 0.8276, 0.1685, 0.601], ["C", 0.1673, 0.6659, 0.584], ["C", 0.3338, 0.9984, 0.5842], ["C", 0.166, 0.1646, 0.5851], ["C", 0.3322, 0.4965, 0.5855], ["C", 0.5007, 0.8312, 0.5837], ["C", 0.4978, 0.3306, 0.586], ["C", 0.6666, 0.6656, 0.5843], ["C", 0.8342, 0.001, 0.5882], ["C", 0.6643, 0.1646, 0.5847], ["C", 0.8321, 0.4982, 0.5852], ["C", 0.9981, 0.8304, 0.5846], ["C", 0.9982, 0.3319, 0.5864], ["Si", 0.1668, 0.6667, 0.5432], ["Si", 0.3338, 0.0001, 0.5433], ["Si", 0.1666, 0.1662, 0.5439], ["Si", 0.3333, 0.4991, 0.544], ["Si", 0.5002, 0.8328, 0.5431], ["Si", 0.4992, 0.3326, 0.5442], ["Si", 0.6665, 0.6665, 0.5436], ["Si", 0.8338, 0.0006, 0.5447], ["Si", 0.6664, 0.1663, 0.5437], ["Si", 0.8329, 0.4998, 0.5438], ["Si", 0.9991, 0.8327, 0.5436], ["Si", 0.9993, 0.3327, 0.5442], ["C", 0.1667, 0.5, 0.53], ["C", 0.3333, 0.8333, 0.53], ["C", 0.1667, 1.0, 0.53], ["C", 0.3333, 0.3333, 0.53], ["C", 0.5, 0.6667, 0.53], ["C", 0.5, 0.1667, 0.53], ["C", 0.6667, 0.5, 0.53], ["C", 0.8333, 0.8333, 0.53], ["C", 0.6667, 1.0, 0.53], ["C", 0.8333, 0.3333, 0.53], ["C", 0.0, 0.6667, 0.53], ["C", 0.0, 0.1667, 0.53], ["Si", 0.1667, 0.5, 0.4886], ["Si", 0.3333, 0.8333, 0.4886], ["Si", 0.1667, 1.0, 0.4886], ["Si", 0.3333, 0.3333, 0.4886], ["Si", 0.5, 0.6667, 0.4886], ["Si", 0.5, 0.1667, 0.4886], ["Si", 0.6667, 0.5, 0.4886], ["Si", 0.8333, 0.8333, 0.4886], ["Si", 0.6667, 1.0, 0.4886], ["Si", 0.8333, 0.3333, 0.4886], ["Si", 0.0, 0.6667, 0.4886], ["Si", 0.0, 0.1667, 0.4886], ["C", 0.1667, 0.6667, 0.4749], ["C", 0.3333, 0.0, 0.4749], ["C", 0.1667, 0.1667, 0.4749], ["C", 0.3333, 0.5, 0.4749], ["C", 0.5, 0.8333, 0.4749], ["C", 0.5, 0.3333, 0.4749], ["C", 0.6667, 0.6667, 0.4749], ["C", 0.8333, 0.0, 0.4749], ["C", 0.6667, 0.1667, 0.4749], ["C", 0.8333, 0.5, 0.4749], ["C", 0.0, 0.8333, 0.4749], ["C", 0.0, 0.3333, 0.4749], ["Si", 0.1667, 0.6667, 0.4336], ["Si", 0.3333, 0.0, 0.4336], ["Si", 0.1667, 0.1667, 0.4336], ["Si", 0.3333, 0.5, 0.4336], ["Si", 0.5, 0.8333, 0.4336], ["Si", 0.5, 0.3333, 0.4336], ["Si", 0.6667, 0.6667, 0.4336], ["Si", 0.8333, 0.0, 0.4336], ["Si", 0.6667, 0.1667, 0.4336], ["Si", 0.8333, 0.5, 0.4336], ["Si", 0.0, 0.8333, 0.4336], ["Si", 0.0, 0.3333, 0.4336], ["C", 1.0, 0.5, 0.42], ["C", 0.1667, 0.8333, 0.42], ["C", 0.0, 0.0, 0.42], ["C", 0.1667, 0.3333, 0.42], ["C", 0.3333, 0.6667, 0.42], ["C", 0.3333, 0.1667, 0.42], ["C", 0.5, 0.5, 0.42], ["C", 0.6667, 0.8333, 0.42], ["C", 0.5, 1.0, 0.42], ["C", 0.6667, 0.3333, 0.42], ["C", 0.8333, 0.6667, 0.42], ["C", 0.8333, 0.1667, 0.42], ["Si", 1.0, 0.5, 0.3786], ["Si", 0.1667, 0.8333, 0.3786], ["Si", 0.0, 0.0, 0.3786], ["Si", 0.1667, 0.3333, 0.3786], ["Si", 0.3333, 0.6667, 0.3786], ["Si", 0.3333, 0.1667, 0.3786], ["Si", 0.5, 0.5, 0.3786], ["Si", 0.6667, 0.8333, 0.3786], ["Si", 0.5, 1.0, 0.3786], ["Si", 0.6667, 0.3333, 0.3786], ["Si", 0.8333, 0.6667, 0.3786], ["Si", 0.8333, 0.1667, 0.3786], ["C", 0.1667, 0.6667, 0.3649], ["C", 0.3333, 0.0, 0.3649], ["C", 0.1667, 0.1667, 0.3649], ["C", 0.3333, 0.5, 0.3649], ["C", 0.5, 0.8333, 0.3649], ["C", 0.5, 0.3333, 0.3649], ["C", 0.6667, 0.6667, 0.3649], ["C", 0.8333, 0.0, 0.3649], ["C", 0.6667, 0.1667, 0.3649], ["C", 0.8333, 0.5, 0.3649], ["C", 0.0, 0.8333, 0.3649], ["C", 0.0, 0.3333, 0.3649], ["H", 0.1667, 0.6667, 0.3415], ["H", 0.3333, 0.0, 0.3415], ["H", 0.1667, 0.1667, 0.3415], ["H", 0.3333, 0.5, 0.3415], ["H", 0.5, 0.8333, 0.3415], ["H", 0.5, 0.3333, 0.3415], ["H", 0.6667, 0.6667, 0.3415], ["H", 0.8333, 0.0, 0.3415], ["H", 0.6667, 0.1667, 0.3415], ["H", 0.8333, 0.5, 0.3415], ["H", 0.0, 0.8333, 0.3415], ["H", 0.0, 0.3333, 0.3415], ["Si", 0.0018, 0.5044, 0.0002], ["Si", 0.1687, 0.8344, 0.0005], ["Si", 0.9989, 0.9991, 0.9999], ["Si", 0.1674, 0.3378, 0.0003], ["Si", 0.3315, 0.6667, 0.0002], ["Si", 0.3319, 0.1638, 0.9991], ["Si", 0.4968, 0.5019, 0.0001], ["Si", 0.6699, 0.8334, 0.9995], ["Si", 0.5011, 0.0027, 0.9997], ["Si", 0.669, 0.3328, 0.9993], ["Si", 0.833, 0.6674, 0.0008], ["Si", 0.8318, 0.1659, 0.0012], ["C", 0.1679, 0.6687, 0.0144], ["C", 0.3343, 0.0004, 0.0139], ["C", 0.1662, 0.1673, 0.0123], ["C", 0.3329, 0.5023, 0.0149], ["C", 0.5019, 0.8345, 0.0119], ["C", 0.5, 0.3336, 0.0118], ["C", 0.6657, 0.6661, 0.014], ["C", 0.8339, 0.0003, 0.014], ["C", 0.6659, 0.1668, 0.0144], ["C", 0.833, 0.5008, 0.0132], ["C", 0.0017, 0.8341, 0.0139], ["C", 0.999, 0.3349, 0.0134], ["Si", 0.1669, 0.6669, 0.0552], ["Si", 0.3336, 0.0001, 0.055], ["Si", 0.1664, 0.1665, 0.0544], ["Si", 0.3332, 0.5006, 0.0553], ["Si", 0.5006, 0.8335, 0.0544], ["Si", 0.5, 0.3332, 0.0542], ["Si", 0.6661, 0.6664, 0.055], ["Si", 0.8333, 0.9998, 0.055], ["Si", 0.6661, 0.1665, 0.0551], ["Si", 0.833, 0.5, 0.0548], ["Si", 0.0006, 0.8335, 0.055], ["Si", 0.9998, 0.3338, 0.0548], ["C", 0.1667, 0.5, 0.0686], ["C", 0.3333, 0.8333, 0.0686], ["C", 0.1667, 1.0, 0.0686], ["C", 0.3333, 0.3333, 0.0686], ["C", 0.5, 0.6667, 0.0686], ["C", 0.5, 0.1667, 0.0686], ["C", 0.6667, 0.5, 0.0686], ["C", 0.8333, 0.8333, 0.0686], ["C", 0.6667, 1.0, 0.0686], ["C", 0.8333, 0.3333, 0.0686], ["C", 0.0, 0.6667, 0.0686], ["C", 0.0, 0.1667, 0.0686], ["Si", 0.1667, 0.5, 0.11], ["Si", 0.3333, 0.8333, 0.11], ["Si", 0.1667, 1.0, 0.11], ["Si", 0.3333, 0.3333, 0.11], ["Si", 0.5, 0.6667, 0.11], ["Si", 0.5, 0.1667, 0.11], ["Si", 0.6667, 0.5, 0.11], ["Si", 0.8333, 0.8333, 0.11], ["Si", 0.6667, 1.0, 0.11], ["Si", 0.8333, 0.3333, 0.11], ["Si", 0.0, 0.6667, 0.11], ["Si", 0.0, 0.1667, 0.11], ["C", 0.1667, 0.6667, 0.1238], ["C", 0.3333, 0.0, 0.1238], ["C", 0.1667, 0.1667, 0.1238], ["C", 0.3333, 0.5, 0.1238], ["C", 0.5, 0.8333, 0.1238], ["C", 0.5, 0.3333, 0.1238], ["C", 0.6667, 0.6667, 0.1238], ["C", 0.8333, 0.0, 0.1238], ["C", 0.6667, 0.1667, 0.1238], ["C", 0.8333, 0.5, 0.1238], ["C", 0.0, 0.8333, 0.1238], ["C", 0.0, 0.3333, 0.1238], ["Si", 0.1667, 0.6667, 0.165], ["Si", 0.3333, 0.0, 0.165], ["Si", 0.1667, 0.1667, 0.165], ["Si", 0.3333, 0.5, 0.165], ["Si", 0.5, 0.8333, 0.165], ["Si", 0.5, 0.3333, 0.165], ["Si", 0.6667, 0.6667, 0.165], ["Si", 0.8333, 0.0, 0.165], ["Si", 0.6667, 0.1667, 0.165], ["Si", 0.8333, 0.5, 0.165], ["Si", 0.0, 0.8333, 0.165], ["Si", 0.0, 0.3333, 0.165], ["C", 1.0, 0.5, 0.1786], ["C", 0.1667, 0.8333, 0.1786], ["C", 0.0, 0.0, 0.1786], ["C", 0.1667, 0.3333, 0.1786], ["C", 0.3333, 0.6667, 0.1786], ["C", 0.3333, 0.1667, 0.1786], ["C", 0.5, 0.5, 0.1786], ["C", 0.6667, 0.8333, 0.1786], ["C", 0.5, 1.0, 0.1786], ["C", 0.6667, 0.3333, 0.1786], ["C", 0.8333, 0.6667, 0.1786], ["C", 0.8333, 0.1667, 0.1786], ["Si", 1.0, 0.5, 0.22], ["Si", 0.1667, 0.8333, 0.22], ["Si", 0.0, 0.0, 0.22], ["Si", 0.1667, 0.3333, 0.22], ["Si", 0.3333, 0.6667, 0.22], ["Si", 0.3333, 0.1667, 0.22], ["Si", 0.5, 0.5, 0.22], ["Si", 0.6667, 0.8333, 0.22], ["Si", 0.5, 1.0, 0.22], ["Si", 0.6667, 0.3333, 0.22], ["Si", 0.8333, 0.6667, 0.22], ["Si", 0.8333, 0.1667, 0.22], ["C", 0.1667, 0.6667, 0.2338], ["C", 0.3333, 0.0, 0.2338], ["C", 0.1667, 0.1667, 0.2338], ["C", 0.3333, 0.5, 0.2338], ["C", 0.5, 0.8333, 0.2338], ["C", 0.5, 0.3333, 0.2338], ["C", 0.6667, 0.6667, 0.2338], ["C", 0.8333, 0.0, 0.2338], ["C", 0.6667, 0.1667, 0.2338], ["C", 0.8333, 0.5, 0.2338], ["C", 0.0, 0.8333, 0.2338], ["C", 0.0, 0.3333, 0.2338], ["H", 0.1667, 0.6667, 0.2572], ["H", 0.3333, 0.0, 0.2572], ["H", 0.1667, 0.1667, 0.2572], ["H", 0.3333, 0.5, 0.2572], ["H", 0.5, 0.8333, 0.2572], ["H", 0.5, 0.3333, 0.2572], ["H", 0.6667, 0.6667, 0.2572], ["H", 0.8333, 0.0, 0.2572], ["H", 0.6667, 0.1667, 0.2572], ["H", 0.8333, 0.5, 0.2572], ["H", 0.0, 0.8333, 0.2572], ["H", 0.0, 0.3333, 0.2572], ["O", 0.0453, 0.6562, 0.6866], ["Ta", 0.6138, 0.8205, 0.8376], ["O", 0.7088, 0.0334, 0.9127], ["O", 0.6832, 0.3214, 0.9637], ["O", 0.75, 0.9675, 0.8589], ["O", 0.647, 0.8132, 0.6347], ["Ta", 0.5986, 0.0613, 0.7181], ["O", 0.0185, 0.2527, 0.8135], ["O", 0.8521, 0.816, 0.9159], ["O", 0.8504, 0.3012, 0.91], ["Si", 0.343, 0.8583, 0.8097], ["O", 0.0155, 0.5253, 0.6331], ["O", 0.6652, 0.3238, 0.6343], ["Ta", 0.5273, 0.2257, 0.7823], ["O", 0.8211, 0.2439, 0.8521], ["O", 0.1792, 0.3616, 0.9654], ["O", 0.1111, 0.3247, 0.7446], ["O", 0.8582, 0.3834, 0.6768], ["O", 0.8686, 0.0056, 0.7594], ["Ta", 0.4935, 0.828, 0.6569], ["O", 0.1608, 0.3173, 0.6347], ["O", 0.5731, 0.1864, 0.7459], ["O", 0.9966, 0.4481, 0.7811], ["Ta", 0.1859, 0.5244, 0.7703], ["Ta", 0.2002, 0.8223, 0.7068], ["O", 0.8073, 0.183, 0.6368], ["O", 0.6151, 0.169, 0.6827], ["Ta", 0.2366, 0.2139, 0.8859], ["O", 0.979, 0.6533, 0.9116], ["O", 0.1835, 0.8363, 0.9642], ["O", 0.2953, 0.3853, 0.6889], ["O", 0.4313, 0.3686, 0.8743], ["O", 0.0301, 0.9907, 0.6356], ["Ta", 0.6302, 0.5661, 0.7342], ["O", 0.0225, 0.1855, 0.6848], ["O", 0.3851, 0.9514, 0.7198], ["O", 0.5949, 0.9343, 0.7514], ["O", 0.3184, 0.6596, 0.9638], ["Si", 0.8644, 0.6927, 0.8969], ["O", 0.0927, 0.0438, 0.7879], ["O", 0.2465, 0.0638, 0.9036], ["O", 0.5203, 0.5117, 0.6345], ["O", 0.3255, 0.1395, 0.9635], ["Ta", 0.0015, 0.7103, 0.8304], ["Si", 0.1497, 0.3248, 0.669], ["O", 0.2703, 0.438, 0.7922], ["Ta", 0.7031, 0.1888, 0.9374], ["O", 0.8102, 0.1633, 0.724], ["Ta", 0.328, 0.5022, 0.9392], ["Ta", 0.3357, 0.5736, 0.7023], ["O", 0.4996, 0.6571, 0.6777], ["O", 0.2062, 0.1878, 0.8431], ["O", 0.7959, 0.7332, 0.7473], ["O", 0.6946, 0.8316, 0.9636], ["Ta", 0.1859, 0.2291, 0.8051], ["O", 0.4774, 0.5104, 0.9648], ["Ta", 0.6823, 0.6476, 0.6635], ["Si", 0.5435, 0.5351, 0.8832], ["O", 0.0146, 0.5306, 0.9649], ["Ta", 0.9824, 0.1571, 0.726], ["O", 0.7905, 0.8013, 0.6849], ["Si", 0.1713, 0.9833, 0.6475], ["Si", 0.7199, 0.9802, 0.775], ["O", 0.2219, 0.6113, 0.732], ["Ta", 0.1337, 0.6623, 0.9347], ["O", 0.0603, 0.0274, 0.7286], ["O", 0.2797, 0.7146, 0.7888], ["O", 0.9268, 0.7554, 0.8638], ["O", 0.5014, 0.9794, 0.6333], ["O", 0.1846, 0.9567, 0.6821], ["O", 0.6795, 0.8472, 0.799], ["O", 0.3408, 0.676, 0.6326], ["O", 0.5249, 0.1463, 0.9164], ["O", 0.3105, 0.1321, 0.6349], ["O", 0.1703, 0.8441, 0.6325], ["Ta", 0.8482, 0.1501, 0.8852], ["O", 0.3718, 0.2528, 0.7924], ["O", 0.6892, 0.3179, 0.806], ["O", 0.9511, 0.5196, 0.8309], ["O", 0.2895, 0.8376, 0.9169], ["O", 0.2035, 0.831, 0.8296], ["O", 0.8177, 0.1596, 0.9657], ["O", 0.098, 0.8132, 0.742], ["O", 0.4769, 0.589, 0.9086], ["Ta", 0.9847, 0.8889, 0.7593], ["O", 0.1906, 0.5434, 0.9167], ["O", 0.5974, 0.4267, 0.7602], ["O", 0.9441, 0.7597, 0.7968], ["O", 0.1326, 0.469, 0.6775], ["O", 0.0298, 0.1658, 0.8868], ["O", 0.4581, 0.5796, 0.7343], ["O", 0.602, 0.9281, 0.6898], ["O", 0.3235, 0.7439, 0.6853], ["O", 0.6479, 0.5119, 0.6963], ["O", 0.5036, 0.0165, 0.9633], ["Si", 0.0114, 0.5168, 0.6678], ["O", 0.8214, 0.663, 0.6345], ["O", 0.7019, 0.557, 0.8919], ["Ta", 0.3504, 0.0198, 0.9348], ["Ta", 0.8702, 0.308, 0.8133], ["O", 0.9783, 0.9746, 0.964], ["O", 0.5717, 0.643, 0.8543], ["O", 0.8346, 0.6864, 0.965], ["O", 0.262, 0.3255, 0.9179], ["Si", 0.8372, 0.8293, 0.951], ["Si", 0.7308, 0.2561, 0.6574], ["O", 0.4245, 0.0189, 0.7958], ["O", 0.7528, 0.1236, 0.7931], ["O", 0.4536, 0.8443, 0.8333]]}, "definitions": "The barrier for holes is the channel's valence edge less the insulator's, and that for electrons is the insulator's conduction edge less the channel's. By our own rule, the glass's valence edge passes over one filled level for every 20 anions, which in oxides usually puts it 0.2 to 0.7 eV under the highest, and with nitrogen can put it further. Its conduction edge passes over up to as many empty levels that are spread over fewer than ten atoms.", "run_times": ["r²SCAN and HSE06 on the channel's crystal (8 atoms): 8 s on 16 vCPUs (Intel Xeon).", "melt, quench and vibrations of the glass with PET-MAD, 6 runs (104 atoms): 1,249 to 1,874 s each on 4 vCPUs (AMD EPYC, Intel Xeon).", "r²SCAN relaxation of the glass in the DFT code, 6 runs (104 atoms): 142 to 403 s each on 16 vCPUs (AMD EPYC, Intel Xeon).", "levels of the glass in the DFT code, once with HSE06 and twice with dielectric-dependent PBE0, 6 runs (104 atoms): 232 to 567 s each on 16 vCPUs (AMD EPYC, Intel Xeon).", "melt and quench of the insulator on the channel with PET-MAD, 10 runs (277 atoms): 1,370 to 3,305 s each on 16 vCPUs (AMD EPYC).", "r²SCAN relaxation of the stack in the DFT code, 10 runs (373 atoms): 238 to 424 s each on 16 vCPUs (AMD EPYC, Intel Xeon)."]}